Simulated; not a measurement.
{"formula": "Fr2MnS2", "space_group": "Ibam", "property": "band gap", "method": {"name": "HSE06, without phonons or spin–orbit coupling, but for the values that name the coupling", "program": "dft", "known_error": "In our tests on eight chalcogenides of divalent manganese, HSE06 missed the measured gap by 0.3 eV on average, and was about 1 eV too narrow in the one oxide."}, "notes": ["Whether the gap is direct is judged in the zone of the magnetic cell, which is twice as large as the crystal's primitive cell and folds its bands.", "Excitations within a partly filled d shell can absorb light far below this gap.", "That is with the moments along c, and is only an estimate, since a magnet's band edges may be other states in the two methods.", "The remaining notes are on the crystal's structure and ground state.", "Nearly all the compounds of Fr from which the hull is built are copies of like elements' compounds, so a missing competing phase is likelier than usual.", "r²SCAN+rVV10 can choose the wrong magnetic order, or give one to a crystal that really has none."], "structure": {"cell": {"a": 7.415, "b": 14.113, "c": 6.385}, "sites": [["Fr", "8j", 0.1626, 0.3477, 0], ["Mn", "4a", 0, 0, 0.25], ["S", "8j", 0.1732, 0.0922, 0]], "relaxed_in": "r²SCAN+rVV10", "starting_structure": "a guess, made by putting other elements into another crystal's structure, with its cell estimated from like compounds, by learned potentials and a fit to DFT's volumes"}, "values": {"band_gap_eV": 2.93, "gap_type": "indirect", "least_direct_gap_eV": 3.11, "band_gap_with_spin_orbit_eV": 2.93}, "ground_state": {"method": "r²SCAN+rVV10", "program": "dft", "energy_above_hull_meV_per_atom": 0, "band_gap_eV": 2.22, "band_gap_with_spin_orbit_eV": 2.22, "magnetic_order": "antiferromagnetic"}, "notes_on_the_results": {"notes": ["Spin–orbit coupling doesn't change the gap in r²SCAN+rVV10 on this structure, and so is taken not to change HSE06's."]}, "run_times": {"this_property": ["HSE06 single point (20 atoms, 8 k-points, spin-polarised): 29 s on 32 vCPUs (Intel Xeon)."]}}